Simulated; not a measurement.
{"material": "amorphous SiO₂/largely crystalline HfO₂ with an oxide layer of 50% B and 50% Ce", "family": "dipole layers between amorphous silica and largely crystalline hafnia", "design": {"dopant": "B", "codopant": "Ce", "share": 50}, "added_cations_1e14_per_cm2": {"B": 3.63, "Ce": 3.63}, "method": "Learned potentials made this structure. NEP89 quenched the two films, and PET-MAD relaxed them, and then, with every mass set to 25 u, melted the middle of the stack at 5000 K, held it at 3200 K for 4.5 ps, cooled it to 1400 K in 9 ps and then to 100 K, and relaxed it. r²SCAN at 500 eV (PAW, Γ point, dipole correction) then relaxed it for up to 12 steps, towards 0.12 eV/Å. Atoms tagged 0 stayed where the potentials put them, and those tagged 2 moved as one body. The undoped stacks' and crystalline oxides' values were calculated beforehand in the DFT code, with the same PAW files. A threshold shift is the vacuum step of a blank, which is the same stack with a layer of HfO₂, less this stack's.", "check_against_measurements": "This method missed its check: for six elements, differences between mean shifts were 0.32 V off, where 0.25 was allowed and predicting no change gives 0.44. That supports a large change's direction, and not its size. The other quantities are unchecked. No measured shift was compared for B. No measured shift was compared for Ce.", "limits": "There is no silicon channel, gate metal or fixed charge, and the layer was put at the interface by hand. The potentials have no explicit long-range electrostatics. PET-MAD's energies favour large dipoles more than r²SCAN's do, so it probably exaggerates differences between layers. The slab's free faces can set its gap. The melt's height is fixed by an assumed volume for each oxide, which the added thickness mostly repeats.", "note": "This is one small glass. Its step scatters from glass to glass by 0.6 to 1.2 V, depending on the layer, so only the mean of many is a prediction. A state's shares are as the DFT code divides it among the atoms, and another division would give other shares.", "zero_of_the_shifts": "The blank only adds HfO₂ to HfO₂, which should shift nothing, yet its vacuum step lies 0.26 ± 0.05 V from that of the stack with no layer, for an unknown cause. So the zero of these shifts is unsure by about that much, and those from the blank were mostly more negative than the measured ones.", "threshold_shift_of_all_cells_V": {"mean": -0.518, "standard_error": 0.064, "cells": 124, "mean_from_the_stack_with_no_layer": -0.257}, "r2SCAN": {"vacuum_step_hafnia_less_silica_eV": -1.506, "slab_gap_eV": 1.373, "highest_filled_state_shares": {"O": 0.95, "Si": 0.0, "Hf": 0.03, "B": 0.01, "Ce": 0.02}, "lowest_empty_state_shares": {"O": 0.03, "Si": 0.0, "Hf": 0.0, "B": 0.0, "Ce": 0.97}, "threshold_shift_V": 0.013, "largest_force_left_eV_per_angstrom": 0.104, "dopants": {"B": {"effective_coordination_number": 2.98, "oxygen_bond_angstrom": 1.368, "share_of_its_oxygens_on_Si": 0.17, "share_of_its_oxygens_on_Hf": 0.67}, "Ce": {"effective_coordination_number": 4.44, "oxygen_bond_angstrom": 2.175, "share_of_its_oxygens_on_Si": 0.22, "share_of_its_oxygens_on_Hf": 0.67}}, "Si_O_Si_bridges": 43, "oxygens_on_one_Si": 10, "O_O_bonds": 0}, "HSE06_on_that_structure": {"vacuum_step_hafnia_less_silica_eV": -1.627, "slab_gap_eV": 2.824}, "structure_from_the_learned_potentials": {"cell_angstrom": [10.5, 10.5, 29.0], "elements": "O Si Si O O Si Si O O Si O O Si O O O O O Si O O O O O O O O O Si O O Si O O O Si Si O O O Si O O O Si O O Si O O Si Si Si O Si O O O O Si O O Si Si Si O Si Si O O O O Hf Hf O Hf Hf O O O Hf Hf O O O O O O O O O O Hf O O O Hf Hf Hf O O O O O O Hf O Hf O O O O O O O O O Hf Hf Hf O O O Hf O O O Hf O O Hf Hf Hf O O Hf O O Hf O O Hf O Hf B O O O B O O B Ce O O O O Ce Ce O O Ce B O O O", "tags": "1000101111101001001100001010101011101111000010000101110001101010001001101211121122121222121222211212211122211212112222212111111212112122221111221111111111111111111111", "positions_angstrom": [[0.021, 0.156, 9.969], [2.773, 7.508, 6.159], [5.548, 6.995, 6.963], [3.584, 1.217, 7.904], [4.067, 0.726, 15.527], [3.217, 6.475, 8.669], [10.445, 5.04, 10.664], [0.794, 2.313, 16.626], [4.428, 10.389, 10.25], [4.623, 10.004, 11.843], [8.149, 2.507, 9.341], [2.497, 7.604, 7.758], [3.082, 0.759, 14.254], [8.548, 8.969, 6.001], [0.393, 4.509, 6.737], [2.167, 9.68, 11.069], [6.854, 7.806, 7.475], [10.115, 5.268, 9.1], [3.832, 1.233, 9.522], [4.347, 8.454, 12.286], [9.142, 8.653, 8.571], [6.147, 5.694, 6.201], [2.276, 0.732, 5.771], [8.913, 0.657, 7.538], [1.539, 4.856, 10.851], [10.33, 0.14, 5.394], [3.818, 0.499, 12.846], [8.212, 4.478, 7.445], [1.309, 0.564, 10.906], [4.796, 1.503, 5.621], [9.441, 3.839, 11.119], [2.027, 4.667, 6.691], [2.967, 7.099, 10.153], [7.991, 8.566, 11.605], [4.939, 2.345, 9.938], [0.05, 9.358, 8.991], [5.366, 3.876, 9.643], [2.541, 2.325, 14.279], [6.171, 10.375, 12.175], [1.884, 7.601, 12.44], [6.69, 4.342, 6.902], [7.545, 0.778, 5.277], [4.416, 7.71, 6.007], [2.776, 3.269, 6.281], [7.659, 10.148, 11.508], [5.593, 3.934, 8.044], [2.401, 5.958, 5.723], [9.656, 5.201, 7.553], [9.346, 6.672, 6.942], [7.364, 2.631, 12.066], [8.824, 0.057, 6.006], [3.057, 4.753, 11.429], [1.897, 8.097, 10.882], [0.638, 8.116, 9.879], [1.202, 10.078, 6.099], [2.55, 5.073, 8.179], [4.798, 6.534, 8.323], [9.983, 6.267, 11.588], [4.115, 4.744, 10.187], [6.364, 1.635, 6.034], [9.338, 1.76, 14.832], [6.475, 1.238, 7.617], [7.958, 3.328, 10.731], [3.366, 1.736, 6.388], [7.773, 1.135, 8.6], [0.888, 9.844, 7.689], [3.407, 7.315, 13.033], [8.456, 7.984, 7.267], [6.737, 3.186, 5.79], [3.68, 5.81, 12.484], [7.597, 0.145, 9.924], [1.851, 8.677, 5.505], [6.317, 6.215, 18.428], [4.598, 2.198, 23.297], [2.872, 9.514, 20.022], [6.288, 1.017, 18.125], [1.092, 8.732, 19.519], [2.847, 1.049, 23.721], [4.63, 5.078, 18.174], [4.626, 2.352, 17.923], [2.844, 10.115, 22.193], [6.35, 10.114, 22.192], [6.569, 2.359, 19.534], [4.597, 3.45, 21.715], [7.97, 4.92, 17.992], [6.35, 8.741, 23.662], [9.848, 8.74, 23.673], [8.108, 8.702, 21.71], [10.076, 10.176, 16.168], [2.845, 6.302, 23.722], [4.696, 10.273, 18.05], [4.598, 0.726, 21.906], [9.845, 4.86, 22.198], [8.097, 5.978, 21.902], [6.348, 1.049, 23.72], [1.053, 4.897, 17.937], [8.003, 8.95, 19.462], [4.597, 7.448, 23.294], [3.949, 6.288, 16.339], [1.089, 8.702, 21.71], [8.1, 3.452, 21.713], [9.854, 9.57, 20.081], [6.343, 4.812, 20.057], [8.592, 0.378, 12.66], [1.096, 0.729, 21.904], [2.844, 4.861, 22.2], [4.596, 5.976, 21.907], [1.049, 3.564, 19.537], [2.202, 2.001, 19.152], [6.349, 3.49, 23.668], [0.777, 1.072, 12.316], [8.099, 0.729, 21.901], [2.818, 4.437, 20.095], [8.14, 0.026, 18.152], [1.096, 3.451, 21.718], [2.843, 8.741, 23.661], [6.347, 6.3, 23.72], [8.099, 2.196, 23.295], [6.347, 4.862, 22.197], [9.329, 1.425, 16.942], [4.598, 8.701, 21.71], [1.258, 4.065, 13.568], [7.89, 7.582, 17.955], [10.358, 0.204, 13.894], [1.325, 9.984, 17.804], [10.491, 5.461, 15.479], [9.854, 4.626, 20.157], [8.099, 7.448, 23.293], [9.598, 2.477, 18.708], [9.843, 3.488, 23.671], [1.319, 3.967, 15.591], [4.74, 8.828, 19.463], [1.094, 7.449, 23.294], [3.637, 7.296, 14.62], [9.844, 6.296, 23.722], [9.847, 10.11, 22.195], [9.847, 1.045, 23.722], [1.095, 5.977, 21.906], [4.634, 3.636, 19.478], [1.766, 10.39, 14.558], [5.999, 5.859, 16.131], [8.172, 3.652, 19.555], [2.847, 3.491, 23.673], [1.096, 2.195, 23.3], [0.258, 9.454, 17.098], [3.107, 3.323, 12.203], [6.35, 10.1, 19.977], [7.968, 6.314, 14.945], [2.266, 3.225, 13.264], [9.96, 8.748, 13.871], [2.346, 1.545, 10.133], [6.928, 5.42, 15.21], [7.316, 2.14, 14.07], [4.8, 7.576, 17.891], [1.27, 6.781, 19.401], [10.363, 8.278, 17.649], [6.742, 4.37, 10.362], [9.36, 6.342, 16.871], [8.929, 7.279, 13.014], [6.367, 7.588, 19.915], [6.93, 4.172, 14.634], [2.901, 1.123, 17.369], [1.599, 6.166, 18.223], [2.262, 6.849, 17.279], [7.349, 1.808, 16.525], [3.115, 4.565, 15.897]]}, "structure_after_r2SCAN": {"cell_angstrom": [10.5, 10.5, 29.0], "elements": "O Si Si O O Si Si O O Si O O Si O O O O O Si O O O O O O O O O Si O O Si O O O Si Si O O O Si O O O Si O O Si O O Si Si Si O Si O O O O Si O O Si Si Si O Si Si O O O O Hf Hf O Hf Hf O O O Hf Hf O O O O O O O O O O Hf O O O Hf Hf Hf O O O O O O Hf O Hf O O O O O O O O O Hf Hf Hf O O O Hf O O O Hf O O Hf Hf Hf O O Hf O O Hf O O Hf O Hf B O O O B O O B Ce O O O O Ce Ce O O Ce B O O O", "tags": "1000101111101001001100001010101011101111000010000101110001101010001001101211121122121222121222211212211122211212112222212111111212112122221111221111111111111111111111", "positions_angstrom": [[0.017, 0.161, 9.958], [2.773, 7.508, 6.159], [5.548, 6.995, 6.963], [3.584, 1.217, 7.904], [4.095, 0.547, 15.372], [3.217, 6.475, 8.669], [10.459, 5.033, 10.655], [0.668, 2.308, 16.565], [4.448, 10.367, 10.169], [4.6, 9.97, 11.755], [8.19, 2.508, 9.315], [2.497, 7.604, 7.758], [3.051, 0.667, 14.154], [8.548, 8.969, 6.001], [0.393, 4.509, 6.737], [2.192, 9.668, 10.96], [6.854, 7.806, 7.475], [10.115, 5.268, 9.1], [3.847, 1.239, 9.505], [4.377, 8.414, 12.189], [9.142, 8.653, 8.571], [6.147, 5.694, 6.201], [2.276, 0.732, 5.771], [8.913, 0.657, 7.538], [1.546, 4.814, 10.847], [10.33, 0.14, 5.394], [3.714, 0.429, 12.716], [8.212, 4.478, 7.445], [1.328, 0.553, 10.864], [4.796, 1.503, 5.621], [9.425, 3.863, 11.133], [2.027, 4.667, 6.691], [2.95, 7.077, 10.15], [7.875, 8.55, 11.493], [4.958, 2.342, 9.944], [0.05, 9.358, 8.991], [5.368, 3.877, 9.638], [2.605, 2.256, 14.263], [6.124, 10.396, 12.154], [1.871, 7.644, 12.403], [6.69, 4.342, 6.902], [7.545, 0.778, 5.277], [4.416, 7.71, 6.007], [2.776, 3.269, 6.281], [7.591, 10.143, 11.456], [5.593, 3.934, 8.044], [2.401, 5.958, 5.723], [9.656, 5.201, 7.553], [9.346, 6.672, 6.942], [7.332, 2.594, 11.97], [8.824, 0.057, 6.006], [3.06, 4.725, 11.433], [1.88, 8.091, 10.84], [0.612, 8.1, 9.865], [1.202, 10.078, 6.099], [2.55, 5.073, 8.179], [4.798, 6.534, 8.323], [10.02, 6.284, 11.558], [4.126, 4.741, 10.199], [6.364, 1.635, 6.034], [9.249, 1.813, 14.698], [6.475, 1.238, 7.617], [7.967, 3.339, 10.684], [3.366, 1.736, 6.388], [7.773, 1.135, 8.6], [0.888, 9.844, 7.689], [3.386, 7.338, 12.965], [8.456, 7.984, 7.267], [6.737, 3.186, 5.79], [3.642, 5.809, 12.486], [7.552, 0.154, 9.898], [1.851, 8.677, 5.505], [6.1, 6.143, 18.245], [4.369, 2.185, 23.04], [2.639, 9.463, 19.771], [6.072, 0.987, 17.87], [0.851, 8.711, 19.286], [2.618, 1.037, 23.464], [4.388, 5.028, 17.955], [4.506, 2.336, 17.528], [2.615, 10.102, 21.936], [6.121, 10.101, 21.934], [6.34, 2.3, 19.278], [4.368, 3.438, 21.458], [7.778, 4.876, 17.76], [6.12, 8.728, 23.404], [9.618, 8.727, 23.416], [7.879, 8.69, 21.453], [9.891, 10.178, 15.931], [2.616, 6.289, 23.465], [4.446, 10.269, 17.881], [4.368, 0.713, 21.649], [9.616, 4.847, 21.94], [7.868, 5.966, 21.645], [6.119, 1.036, 23.463], [0.821, 4.89, 17.689], [7.777, 8.928, 19.24], [4.368, 7.436, 23.036], [3.752, 6.295, 16.201], [0.86, 8.69, 21.453], [7.87, 3.44, 21.456], [9.624, 9.57, 19.823], [6.111, 4.748, 19.81], [8.55, 0.346, 12.584], [0.867, 0.717, 21.647], [2.615, 4.849, 21.943], [4.367, 5.963, 21.65], [0.853, 3.555, 19.297], [2.37, 2.219, 18.954], [6.12, 3.478, 23.411], [0.796, 1.022, 12.288], [7.87, 0.716, 21.644], [2.547, 4.565, 19.846], [7.929, -0.024, 17.88], [0.867, 3.438, 21.46], [2.614, 8.729, 23.404], [6.118, 6.288, 23.463], [7.87, 2.183, 23.038], [6.118, 4.85, 21.94], [9.164, 1.396, 16.794], [4.369, 8.688, 21.453], [1.152, 3.857, 13.455], [7.706, 7.527, 17.756], [10.274, 0.174, 13.8], [1.04, 10.09, 17.648], [10.205, 5.386, 15.257], [9.636, 4.593, 19.894], [7.87, 7.436, 23.036], [9.404, 2.408, 18.555], [9.614, 3.475, 23.414], [1.086, 3.96, 15.458], [4.521, 8.796, 19.254], [0.865, 7.436, 23.037], [3.568, 7.403, 14.548], [9.615, 6.284, 23.465], [9.618, 10.098, 21.938], [9.618, 1.032, 23.465], [0.866, 5.964, 21.649], [4.276, 3.534, 19.188], [1.697, 10.392, 14.56], [5.792, 5.82, 15.959], [7.936, 3.608, 19.335], [2.618, 3.478, 23.416], [0.867, 2.183, 23.042], [0.07, 9.477, 16.881], [3.16, 3.311, 12.225], [6.137, 10.077, 19.724], [7.742, 6.375, 14.791], [2.27, 3.134, 13.241], [9.869, 8.714, 13.702], [2.367, 1.558, 10.133], [6.739, 5.441, 15.049], [7.209, 2.15, 13.977], [4.614, 7.547, 17.703], [0.833, 6.745, 19.177], [10.199, 8.274, 17.362], [6.76, 4.392, 10.328], [9.15, 6.329, 16.696], [8.781, 7.243, 12.879], [6.167, 7.555, 19.705], [6.805, 4.206, 14.454], [2.761, 1.09, 17.099], [1.327, 6.162, 18.045], [2.082, 6.872, 17.197], [7.211, 1.825, 16.311], [2.855, 4.638, 15.67]]}, "run_times": ["melt and quench of 2 cells with the learned potential PET-MAD, 64 runs (166 atoms): 3,548 to 6,232 s each on 4 vCPUs (AMD EPYC, Intel Xeon).", "r²SCAN relaxation, 127 runs (166 atoms): 503 to 9,206 s each on 16 vCPUs (AMD EPYC, Intel Xeon).", "HSE06 single point, 4 runs (166 atoms): 653 to 1,732 s each on 16 vCPUs (AMD EPYC, Intel Xeon)."]}